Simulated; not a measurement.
{"formula": "TaV4Ru5", "space_group": "P4/mmm", "property": "electric field gradients and quadrupole couplings", "method": {"name": "r²SCAN", "program": "dft", "known_error": "In our tests on 74 crystals, none a known magnet or with a U, 83 quadrupole couplings lay typically 10% from the measured ones, but small ones can be far off, and in four salts with nearly degenerate d orbitals Fe's Mössbauer splittings were mostly 1.6 to 3 times too large."}, "notes": ["The gradients are for atoms at rest. Vzz is the tensor's principal value of largest size. A coupling is the size of eQVzz/h, for the isotope's tabulated quadrupole moment Q (Stone, IAEA, INDC(NDS)-0833, 2021). A site's number counts its element's sites in the structure's order.", "Spin–orbit coupling is left out, which can move the gradients at and beside Ta. In our tests it moved some heavy elements' by next to nothing, and Bi's in Bi₂Se₃ by over half.", "The gradients are those of the magnetic state, whose order, uneven filling of the orbitals or slight distortion can give a site a gradient or an asymmetry that the structure's symmetry forbids. Where it makes a site's atoms differ, the largest is given. An NQR line leaves out the hyperfine field of that order, which would split it.", "The remaining notes are on the crystal's structure and ground state.", "r²SCAN can give a metal moments that are too large, or that the real one lacks, and can choose the wrong order."], "caution": "Some of these results are doubtful; see the notes after them.", "structure": {"cell": {"a": 2.953, "c": 15.914}, "sites": [["Ta", "1a", 0, 0, 0], ["V", "2g", 0, 0, 0.2095], ["V", "2g", 0, 0, 0.4039], ["Ru", "1d", 0.5, 0.5, 0.5], ["Ru", "2h", 0.5, 0.5, 0.1244], ["Ru", "2h", 0.5, 0.5, 0.3103]], "relaxed_in": "r²SCAN", "starting_structure": "a calculated one from the Alexandria database"}, "values": {"sites": {"Ta": {"Vzz_1e21_V_per_m2": -6.11, "asymmetry": 0.0, "isotope": "181Ta", "quadrupole_coupling_size_MHz": 468, "highest_NQR_line_MHz": 100}, "V1": {"Vzz_1e21_V_per_m2": 1.04, "asymmetry": 0.0, "Vzz_axis": "along c", "isotope": "51V", "quadrupole_coupling_size_MHz": 1.31, "highest_NQR_line_MHz": 0.281}, "V2": {"Vzz_1e21_V_per_m2": 0.36, "asymmetry": 0.0, "Vzz_axis": "along c", "isotope": "51V", "quadrupole_coupling_size_MHz": 0.458, "highest_NQR_line_MHz": 0.098}, "Ru1": {"Vzz_1e21_V_per_m2": 2.32, "asymmetry": 0.0, "isotope": "101Ru", "quadrupole_coupling_size_MHz": 25.8, "highest_NQR_line_MHz": 7.75}, "Ru2": {"Vzz_1e21_V_per_m2": -5.85, "asymmetry": 0.0, "isotope": "101Ru", "quadrupole_coupling_size_MHz": 65.1, "highest_NQR_line_MHz": 19.5}, "Ru3": {"Vzz_1e21_V_per_m2": 1.1, "asymmetry": 0.0, "isotope": "101Ru", "quadrupole_coupling_size_MHz": 12.3, "highest_NQR_line_MHz": 3.68}}}, "ground_state": {"method": "r²SCAN", "program": "dft", "energy_above_hull_meV_per_atom": 46, "magnetic_order": "ferromagnetic", "kind_of_order_is_decided_in_this_method": false}, "notes_on_the_results": {"notes": ["By Löwdin's projections, V1's d orbitals hold 3.81 electrons, and dxy + dx²−y² − (dxz + dyz)/2 − dz² is +0.06, with z along the axis of Vzz; V2's d orbitals hold 3.81 electrons, and dxy + dx²−y² − (dxz + dyz)/2 − dz² is +0.01, with z along the axis of Vzz. These counts move charge from anions to cations, so they compare only between sites with like neighbours, and to about 0.03 electron. A positive imbalance makes Vzz more positive, but uneven p orbitals, which aren't counted, often outweigh it.", "At Ta, Ru1, Ru2 and Ru3, a coarser mesh of k-points may change the gradient by up to a quarter, or by 0.04 × 10²¹ V/m² where it is small.", "The remaining notes are on the crystal's structure and ground state.", "The magnetic order is undecided, since the lowest states are too close to rank with confidence."]}, "run_times": {"this_property": ["r²SCAN single point with electric field gradients, 2 runs (10 atoms, spin-polarised): 56 s (1,350 k-points) and 78 s (2,904 k-points) on 16 vCPUs (AMD EPYC).", "r²SCAN single point (10 atoms, 676 k-points, spin-polarised): 37 s on 16 vCPUs (AMD EPYC).", "Together these used 46 vCPU-minutes."]}}